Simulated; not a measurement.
{"formula": "Na2SrSn4", "space_group": "C2/c", "property": "plasma frequency and Fermi velocity", "method": {"name": "r²SCAN", "program": "The DFT code and BoltzTraP2 26.3.1", "known_error": "In our tests on 28 metals, its plasma frequencies missed the measured ones by 13% in the median and were mostly too high, most of all in the magnets Fe and FeSn, at 1.7 and 2.6 times the measured."}, "caution": "Some of these results are doubtful; see the notes after them.", "values": {"plasma_frequency_eV": null, "rms_fermi_velocity_1e5_m_per_s": null, "resistivity_times_mean_free_path_1e-16_ohm_m2": null}, "structure": {"cell": {"a": 18.993, "b": 6.765, "c": 6.62, "beta": 94.23}, "sites": [["Na", "8f", 0.2011, 0.0988, 0.1988], ["Sr", "4e", 0, 0.2743, 0.25], ["Sn", "8f", 0.0779, 0.7909, 0.2728], ["Sn", "8f", 0.1534, 0.48, 0.5144]], "relaxed_in": "r²SCAN", "starting_structure": "a measured one from the Crystallography Open Database"}, "ground_state": {"method": "r²SCAN", "program": "dft", "energy_above_hull_meV_per_atom": 16, "magnetic_order": "none"}, "notes_on_the_results": {"notes": ["The sums over the Fermi surface are at 300 K, without spin–orbit coupling. The plasma frequency is Drude's, unscreened. All electrons are taken to have one mean free path λ, which isn't calculated. Correlations that make electrons heavier are left out. The figures below failed a check, so they are only a guide, and aren't given as values.", "The plasma frequency is 3.37 eV along c, 0.62 along b and 0.54 normal to the bc plane, with a root mean square of 2.01. The root-mean-square velocity is 6.90 × 10⁵ m/s. On their own k-mesh, these sums have 0.098 states per eV and atom at the Fermi level.", "The resistivity times λ is 37.5 × 10⁻¹⁶ Ω m² along c, 535 along b and 645 normal to the bc plane, with a harmonic mean of 99.7.", "These figures aren't settled: between the two densest k-meshes that were used, the lowest, the middle and the highest plasma frequency differ by 0.00, 0.02 and 0.60 eV, and their root mean square by 17%.", "These figures fail our check of the slopes at some points, where the interpolated ones are about 20% too shallow."]}, "run_times": {"this_property": ["r²SCAN single point with band energies, 15 runs (14 atoms, 120 k-points): from 19 s (bands at 57 k-points) to 2.2 min (bands at 2,003 k-points) on 16 vCPUs (AMD EPYC), summing to 16 min.", "BoltzTraP2, band interpolation and Boltzmann transport, 5 runs (14 atoms): from 2 s (5 bands, 57 irreducible k-points) to 43 s (6 bands, 2,857 irreducible k-points) on 4 vCPUs (AMD EPYC), summing to 60 s.", "BoltzTraP2, band interpolation and Boltzmann transport (14 atoms, 6 bands, 8,009 irreducible k-points): 3.3 min on 32 vCPUs (AMD EPYC).", "Together these used 6.2 vCPU-hours."]}}